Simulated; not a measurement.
{"formula": "K3U2VTe6", "space_group": "C2/m", "property": "orbital make-up of the electronic states", "method": {"name": "r²SCAN+rVV10, with Löwdin's projections of the states", "program": "our DFT code", "known_error": "In our tests on 61 crystals, our DFT code and VASP agreed within 0.05 eV on a centre and 1 point on a share nine times in ten, but another choice of orbitals often changes a share by 10 to 60% of itself, and typically moves a centre by 0.1 eV, or by 0.3 for an early metal's d and 0.7 for a metal's p."}, "notes": ["Our DFT code projects the states on free atoms' orbitals, made orthogonal by Löwdin's method, and our own script averages over energy, so counts and shares are approximate.", "A shell's centre is the mean energy of the middle 80% of its filled states, over all its element's atoms, and its marks are the means around their 10% and 90% points. Its count includes its share of the bonds, so a formally empty shell has one too.", "Energies are from the valence-band top, and states are counted down to −12 eV, or −17 for K 3p, U 6d, V 3d, Te 5s and Te 5p. A shell may have gaps between its marks, so its centre is a mean and needn't be a level. Weight in a distant band can pull a mark far out, and the centre too.", "In reality the 5f states of U are much changed by spin–orbit coupling and by correlation, which are left out, so their figures are only a rough guide.", "The shares of the highest filled and the lowest empty state are means over any states that are degenerate with them. Those within 0.3 eV can differ, since a flatter band nearby can outweigh that state.", "The rest of the states lies in shells that aren't named, such as most elements' outer s, or in no orbital, as between the atoms. Most metals' empty p shells aren't projected on, so their neighbours' counts and shares take in part of that weight.", "The d shell of U is wide enough to take in part of the neighbours' states, so its weight in the filled states can be too high.", "These states are calculated without spin–orbit coupling, which would split Te 5p, and could mix or swap the make-up of the band edges.", "The remaining notes are on the crystal's structure and ground state.", "A partly filled 5f shell has several states in r²SCAN, and a calculation can end in one that is up to 0.1 eV per atom above the lowest, with another gap and another ranking of the magnetic orders.", "The ground state's moments on uranium are the spins alone, without the orbital moments that spin–orbit coupling brings. The real moments on uranium, and their order, may be quite different, or they may vanish.", "The ground state's two gaps alone don't show whether spin–orbit coupling has inverted the bands.", "r²SCAN+rVV10 can choose the wrong magnetic order, or give one to a crystal that really has none."], "caution": "The crystal's structure or ground state is in some doubt; see the notes after the results.", "structure": {"cell": {"a": 7.725, "b": 13.135, "c": 8.504, "beta": 107.42}, "sites": [["K", "2a", 0, 0, 0], ["K", "4g", 0, 0.3284, 0], ["U", "4h", 0, 0.1674, 0.5], ["V", "2d", 0, 0.5, 0.5], ["Te", "4i", 0.2517, 0, 0.7071], ["Te", "8j", 0.2264, 0.342, 0.708]], "relaxed_in": "r²SCAN+rVV10", "starting_structure": "a calculated one from the Alexandria database"}, "values": {"filled_shells": {"K 3p": {"electrons_per_atom": 6.0, "centre_eV": -14.68, "lower_mark_eV": -14.8, "upper_mark_eV": -14.6}, "U 6d": {"electrons_per_atom": 2.2, "centre_eV": null, "lower_mark_eV": null, "upper_mark_eV": -1.7}, "U 5f": {"electrons_per_atom": 3.0, "centre_eV": -0.64, "lower_mark_eV": -2.0, "upper_mark_eV": -0.2}, "V 3d": {"electrons_per_atom": 3.7, "centre_eV": -1.2, "lower_mark_eV": -2.9, "upper_mark_eV": -0.5}, "Te 5s": {"electrons_per_atom": 1.7, "centre_eV": -10.93, "lower_mark_eV": -11.3, "upper_mark_eV": -10.3}, "Te 5p": {"electrons_per_atom": 4.7, "centre_eV": -2.55, "lower_mark_eV": -3.8, "upper_mark_eV": -1.6}}, "shares_within_0.3_eV_of_the_valence_band_top_percent": {"U 5f": 73, "Te 5p": 10, "V 3d": 10, "U 6d": 5, "the rest": 1}, "shares_within_0.3_eV_of_the_conduction_band_bottom_percent": {"U 5f": 63, "Te 5p": 21, "V 3d": 9, "U 6d": 5, "the rest": 2}, "shares_of_the_highest_filled_state_percent": {"U 5f": 61, "Te 5p": 13, "V 3d": 12, "U 6d": 11, "Te 5s": 1, "the rest": 2}, "shares_of_the_lowest_empty_state_percent": {"U 5f": 69, "Te 5p": 15, "V 3d": 9, "U 6d": 3, "Te 5s": 1, "the rest": 3}, "other_spins_edge_below_the_valence_band_top_eV": 0.96, "other_spins_edge_above_the_conduction_band_bottom_eV": 0.86, "top_and_bottom_have_opposite_spins": false}, "ground_state": {"method": "r²SCAN+rVV10", "program": "our DFT code", "energy_above_hull_meV_per_atom": 11, "magnetic_order": "ferromagnetic", "kind_of_order_is_decided_in_this_method": false}, "notes_on_the_results": {"notes": ["Part of U 6d lies far down, among the s bands, which pull its lower mark down to −10.9 eV, and can pull its centre too, which comes out at −3.71 eV, so neither is given as a value.", "The highest energy at which K 3p holds most of the states is −14.62 eV, and the next band begins 2.80 eV above that.", "The remaining notes are on the crystal's structure and ground state.", "The magnetic order is undecided, since the lowest states are too close to rank with confidence.", "Calculated moments can open a gap as narrow as this crystal's in one that is really a metal, as r²SCAN's do in TaSe₂, though a real gap may also be wider."]}, "run_times": {"this_property": ["Our DFT code, r²SCAN+rVV10 single point with density of states (12 atoms, 100 k-points, 567-point k-mesh for the density of states, spin-polarised): 4.7 min on 16 vCPUs (Intel Xeon)."]}}